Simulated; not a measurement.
{"formula": "ZnSe", "space_group": "F-43m", "property": "point defect", "of": {"defect": "Al on Zn's site"}, "method": {"name": "r²SCAN supercell at one k-point, searched from several starting structures in PBEsol, corrected for its size, and set against HSE06's band edges, with the energies of the states that are stable or nearly so from a larger supercell of 128 atoms", "program": "VASP 6.6.1, with our DFT code for the band edges and the permittivity, and pydefect 0.10.1 for the correction", "known_error": "Twenty donors' levels were 0.15 eV from measured ones on average, but the seven deeper than 0.1 eV were 0.4 off and the worst 1.4; formation energies were 0.5 eV off for Schottky and Frenkel pairs, nearly all in halides, and a like calculation of neutral oxygen vacancies was 0.8 eV off; those tests had no larger supercell."}, "notes": ["Charges from +1 to −1 were calculated, in a supercell of 54 atoms whose images lie 12.0 Å apart. There, at one mean-value k-point, away from Γ, VASP relaxed ten defect structures with PBEsol, and then, with r²SCAN, the best at each charge that the defect held. A relaxation stops, often at its first step in the second functional, once it is predicted to gain under 4 meV more in the first or 8 meV in the second, and that gain is counted. One that runs out of steps may have up to 50 meV left. The size correction (after Kumagai and Oba) uses a static permittivity of 9.5.", "The remaining notes are on the crystal's structure and ground state.", "The gap in r²SCAN is typically 20 to 30% too narrow, by our tests."], "caution": "Some of these results are doubtful; see the notes after them.", "values": {"host_band_gap_eV": 2.42, "stable_charges": [1, 0], "transition_levels": [{"charges": "+1/0", "above_valence_band_eV": 2.4, "below_conduction_band_eV": 0.02, "kind": "shallow donor"}], "formation_energy_with_fermi_level_at_valence_band_top_eV": {"+1": -1.52, "0": 0.87}, "formation_energy_with_fermi_level_in_mid_gap_eV": -0.31, "growth_for_these_energies": {"favours_the_defect": "most", "chemical_potentials_from_elements_at_0_K_eV": {"Al": -0.07, "Zn": 0.0}, "in_equilibrium_with": ["elemental Zn", "solid ZnAl₂Se₄ from the Materials Project"]}}, "measured": ["Measured on ZnSe (F-43m): defect level below the conduction band 26 meV, or 0.026 eV (for Al, donor, cation site).", "Measured on ZnSe (F-43m): defect level below the conduction band 25.7 meV (for Al, donor, Zn site).", "Measured on ZnSe (F-43m): defect level below the conduction band 26.3 meV (for Al, shallow donor).", "Measured on ZnSe (F-43m): defect level below the conduction band 26.3 meV (for Al, donor)."], "structure": {"cell": {"a": 5.666}, "sites": [["Zn", "4a", 0, 0, 0], ["Se", "4c", 0.25, 0.25, 0.25]], "relaxed_in": "r²SCAN", "starting_structure": "a measured one from the Crystallography Open Database"}, "ground_state": {"method": "r²SCAN", "program": "our DFT code", "energy_above_hull_meV_per_atom": 0, "magnetic_order": "none"}, "notes_on_the_results": {"notes": ["Aligned by the mean electrostatic potential, HSE06's valence-band top lies 0.33 eV below r²SCAN's, and its conduction-band bottom 0.22 eV above r²SCAN's, whose gap is 1.86 eV with the supercell's settings. Unless it is said below, a deep level stays put while those edges move, so its depth changes by that edge's shift.", "With r²SCAN, VASP also relaxed the states that are stable or nearly so in a larger supercell, of 128 atoms whose images lie 16.0 Å apart, and corrected them likewise. That changed their energies by −0.01 eV at +1. The results include those changes, while the structures and any other state's energy are the first cell's. Counting from the valence-band top, the first cell alone gave (+1/0) shallow, about 0.021 eV from the conduction-band bottom by a hydrogen-like model.", "The level (+1/0) is shallow: no deeper state of its electron was found by a search that began in PBEsol, and a hydrogen-like model with a calculated band mass of 0.14 free-electron masses binds it by roughly 0.021 eV.", "At a charge of +1, it has 4 Se at 2.41 Å, where Zn had 4 Se at 2.45 Å.", "With the Fermi level at the valence-band top, the formation energy is 4.53 eV at a charge of −1. By these runs that charge is never stable, and in a larger cell the defect may not keep it.", "With the Fermi level less than 1.52 eV above the valence-band top its energy is below zero, so it would form until it had pushed the Fermi level back.", "Only the nearest neighbours are listed, so longer bonds may be left out. HSE06 often makes so wide a gap too narrow, by a few tenths of an eV or, in the widest, by over 2 eV, so levels may lie further from one edge or both than is given, and one just inside the true gap may be missed. The edges' error also passes into the formation energies of charged states, and of those with a shallow or localised carrier."]}, "run_times": {"this_property": ["Our DFT code, r²SCAN single point (2 atoms, 6×6×6 k-mesh): 4 s on 4 vCPUs (Intel Xeon).", "Our DFT code, HSE06 single point (2 atoms, 6×6×6 k-mesh): 4 s on 16 vCPUs (Intel Xeon).", "Our DFT code, r²SCAN single point with band energies (2 atoms, 7×7×7 k-mesh, bands at 4 k-points): 4 s on 4 vCPUs (Intel Xeon).", "Our DFT code, r²SCAN DFPT Γ-point phonons, permittivity and Born charges with their ground state (2 atoms, 7×7×7 k-mesh, 10×10×10 k-mesh for the density and further k-points of its own for the field's response): 21 s on 4 vCPUs (Intel Xeon).", "pydefect, finite-size charge corrections, 11 runs: 2 to 3 s each on 4 vCPUs (AMD EPYC), summing to 27 s.", "Its runs, timed or not, include those on the perfect crystal, and any on an element, but not those behind its hull of competing phases."]}}